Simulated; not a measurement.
{"formula": "MgMnAu6", "space_group": "C2/m", "property": "magnetic ground state among collinear orders", "method": {"name": "r²SCAN", "program": "dft", "known_error": "On metals of V to Ni other than oxides and halides in our tests, it told rightly whether a magnet has a net moment or is an antiferromagnet in 82 of 96, made strong magnets' net moments 14% too large on average, and gave moments to 13 of 22 that have no magnetic order. Its competing phases and elements may have used any of our builds. Put on one zero, their energies agreed within 0.13 meV per atom in nine of ten, but about one magnetic run in fifty ended in another state."}, "notes": ["The moments are spins alone, and a site's is that within a sphere whose radius is about 0.4 of its atom's shortest bond.", "A label such as Au2 counts that element's sites, in the structure's order.", "The values with spin–orbit coupling rest on a further run, with no atom moved and the spins started along c. All the others leave it out.", "Plain r²SCAN's moments in the antiferromagnetic metals that we tested were about right where the measured ones are large, but 1 to 2 μB too high where those are about 2 μB or less. Plain r²SCAN also gives moments, small or large, to many metals that have no magnetic order."], "caution": "Some of these results are doubtful; see the notes after them.", "structure": {"cell": {"a": 9.204, "b": 4.069, "c": 8.168, "beta": 116.36}, "sites": [["Mg", "2a", 0, 0, 0], ["Mn", "2c", 0, 0, 0.5], ["Au", "4i", 0.2501, 0, 0.8734], ["Au", "4i", 0.2509, 0, 0.377], ["Au", "4i", 0.4985, 0, 0.2503]], "relaxed_in": "r²SCAN", "starting_structure": "a calculated one from the Alexandria database"}, "values": {"magnetic_order": "antiferromagnetic", "kind_of_order_is_decided_in_this_method": true, "net_moment_μB_per_formula_unit": 0.0, "site_moments_μB": {"Mn": [4.34, -4.34], "Au2": [0.04, -0.04]}, "with_spin_orbit": {"sizes_of_spin_moments_μB": {"Mn": 4.33}}, "without_it_on_the_same_k_points": {"sizes_of_spin_moments_μB": {"Mn": 4.33}}, "list_of_orders": [{"order": "the ground state's order (spins opposed in none of the Mn–Mn pairs at 4.09 Å, none at 5.03 Å and all at 7.64 Å)", "energy_meV_per_magnetic_atom": -4.0}, {"order": "parallel spins", "energy_meV_per_magnetic_atom": 0}, {"order": "spins opposed in half of the Mn–Mn pairs at 4.09 Å, 1/4 at 5.03 Å and 1/4 at 7.64 Å", "energy_meV_per_magnetic_atom": 15.2}, {"order": "spins opposed in none of the Mn–Mn pairs at 4.09 Å, all at 5.03 Å and none at 7.64 Å", "energy_meV_per_magnetic_atom": 27}, {"order": "spins opposed in all of the Mn–Mn pairs at 4.09 Å, half at 5.03 Å and half at 7.64 Å", "energy_meV_per_magnetic_atom": 29}]}, "ground_state": {"method": "r²SCAN", "program": "dft", "energy_above_hull_meV_per_atom": 12}, "notes_on_the_results": {"notes": ["By their coarse meshes of k-points, the list's energies can be several meV off.", "Spins are parallel out to 5.03 Å, and opposed in half of the Mn–Mn pairs at 7.65 Å and in none at 8.14 Å. The spins form alternating (001) layers, 7.3 Å apart.", "This is the lowest state found from six collinear starts. The list's distances and energies, per Mn, are from rougher runs with fewer k-points, on the structure relaxed from parallel spins. With the two compared states relaxed and with the full k-points, this state lies 4.5 meV per Mn below parallel spins. The list leaves out further states, from +35 up."]}}